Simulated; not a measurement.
{"formula": "MgZrAs2", "space_group": "R-3m", "property": "band gap", "method": {"name": "HSE06, without phonons or spin–orbit coupling", "program": "dft", "known_error": "In our tests HSE06 closed several narrow gaps, of up to 0.3 eV, and an optical one of 0.75 eV. A zero can also be false where the real crystal has a lower symmetry."}, "structure": {"cell": {"a": 3.875, "c": 19.231}, "sites": [["Mg", "3a", 0, 0, 0], ["Zr", "3b", 0, 0, 0.5], ["As", "6c", 0, 0, 0.249]], "relaxed_in": "r²SCAN", "starting_structure": "a calculated one from the Alexandria database"}, "values": {"band_gap_eV": 0.0}, "ground_state": {"method": "r²SCAN", "program": "dft", "energy_above_hull_meV_per_atom": 35, "band_gap_eV": 0.0, "magnetic_order": "none"}, "run_times": {"this_property": ["HSE06 single point with band energies (4 atoms, 196 k-points, bands at 3 k-points): 11 s on 16 vCPUs (AMD EPYC)."]}}